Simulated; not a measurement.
{"formula": "Zn5Ga8Al", "space_group": "I-4", "property": "Bader charges", "method": {"name": "r²SCAN, with Bader's analysis of the density", "program": "our DFT code", "known_error": "In our tests on over 100 crystals, our DFT code's and VASP's mean charges of an element differed by 0.01 e in the median, and by about 0.3 e at most, in perchlorates, where our DFT code's match a calculation with all the electrons."}, "notes": ["Sites are numbered by element in the order of the structure's list, and are given only where an element's atoms differ by 0.05 e or more.", "A Bader charge is not an oxidation state: in a salt it's usually smaller, and in an alloy it also counts how the atoms share the space.", "Our own script averages the atoms' charges, and gives any maximum of the density on a bond between two like atoms of a non-metal or metalloid to those atoms.", "Electrons between the atoms, as in an electride, count as an atom's unless the density has a maximum there."], "caution": "The crystal's structure or ground state is in some doubt; see the notes after the results.", "structure": {"cell": {"a": 8.369, "c": 6.905}, "sites": [["Zn", "2a", 0, 0, 0], ["Zn", "8g", 0.1532, 0.1043, 0.6072], ["Ga", "8g", 0.0526, 0.3326, 0.906], ["Ga", "8g", 0.1653, 0.1836, 0.2396], ["Al", "2c", 0, 0.5, 0.25]], "relaxed_in": "r²SCAN", "starting_structure": "a calculated one from the Alexandria database"}, "values": {"mean_charges_e": {"Zn": 0.1, "Ga": -0.15, "Al": 0.72}, "charges_of_unlike_sites_e": {"Ga1": -0.05, "Ga2": -0.26}, "mean_basin_volumes_Å3": {"Zn": 15.5, "Ga": 18.6, "Al": 15.8}}, "ground_state": {"method": "r²SCAN", "program": "our DFT code", "energy_above_hull_meV_per_atom": 89, "magnetic_order": "none"}, "notes_on_the_results": {"notes": ["The remaining notes are on the crystal's structure and ground state.", "The crystal's relaxation moved far from the starting structure."]}, "run_times": {"this_property": ["Our DFT code, r²SCAN single point with Bader charges (14 atoms, 360 k-points): 28 s on 16 vCPUs (Intel Xeon)."]}}